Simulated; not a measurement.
{"formula": "C8H5FeNO2S", "space_group": "P2_1/m", "property": "band gap", "method": {"name": "HSE06, without phonons or spin–orbit coupling, but for the values that name the coupling", "program": "dft", "known_error": "In our tests on crystals of molecules or rare-gas atoms, HSE06's gap was 2 to 4.6 eV narrower than our G₀W₀'s and 3.8 narrower than one measured band gap, though 0.3 above one edge of absorption."}, "notes": ["If this gap lies between the filled and the empty d levels of Fe, HSE06 may overstate it, since in pyrite it sets such levels over 1 eV farther apart than GW does (Zhang and Jiang, 2021, Front. Chem. 9, 747972).", "Coordinates of k are in the reciprocal axes of the conventional cell."], "structure": {"cell": {"a": 6.196, "b": 8.759, "c": 7.811, "beta": 91.02}, "sites": [["N", "2e", 0.082, 0.25, 0.0551], ["H", "2e", 0.6378, 0.25, 0.1079], ["H", "4f", 0.303, 0.596, 0.4191], ["H", "4f", 0.3419, 0.5012, 0.0937], ["Fe", "2e", 0.9413, 0.25, 0.8368], ["C", "2e", 0.1695, 0.25, 0.1896], ["C", "2e", 0.6443, 0.25, 0.9697], ["C", "4f", 0.1024, 0.1003, 0.7603], ["C", "4f", 0.3188, 0.6692, 0.3088], ["C", "4f", 0.3404, 0.6186, 0.1352], ["O", "4f", 0.2024, -0.0002, 0.712], ["S", "2e", 0.2938, 0.25, 0.3732]], "relaxed_in": "r²SCAN+rVV10", "starting_structure": "a measured one from the Crystallography Open Database"}, "values": {"band_gap_eV": 4.08, "gap_type": "direct", "valence_top_at": "zone-boundary point k = (0.5, 0, −0.5)", "conduction_bottom_at": "zone-boundary point k = (0.5, 0, −0.5)", "least_direct_gap_eV": 4.08, "band_gap_with_spin_orbit_eV": 4.08}, "ground_state": {"method": "r²SCAN+rVV10", "program": "dft", "energy_above_hull_meV_per_atom": 332, "band_gap_eV": 2.55, "magnetic_order": "none"}, "notes_on_the_results": {"notes": ["The conduction bands are as low at a point near k = (0.33, 0, −0.33), to within 0.01 eV.", "Spin–orbit coupling doesn't change the gap in r²SCAN on this structure, and so is taken not to change HSE06's."]}, "run_times": {"this_property": ["HSE06 single point with band energies (36 atoms, 24 k-points, bands at 5 k-points): 23 s on 16 vCPUs (AMD EPYC).", "r²SCAN single point (36 atoms, 24 k-points): 15 s on 4 vCPUs (AMD EPYC).", "r²SCAN single point (36 atoms, 96 k-points): 7 s on 16 vCPUs (AMD EPYC).", "r²SCAN single point with band energies, 3 runs (36 atoms, 24 k-points): from 7 s (bands at 10 k-points) to 18 s (bands at 76 k-points) on 16 vCPUs (AMD EPYC), summing to 34 s.", "r²SCAN+SOC single point with band energies (36 atoms, 24 k-points, with a search for the band edges over many further k-points): 21 s on 16 vCPUs (AMD EPYC).", "Together these used 24 vCPU-minutes.", "Of these, the runs added for a study of the band edges with spin–orbit coupling (methods run: r²SCAN, r²SCAN+SOC) used 18 vCPU-minutes.", "A calculation may also rest on runs that weren't added for it."]}}